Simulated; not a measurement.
{"formula": "BaCoIn4", "space_group": "Pmma", "property": "electric field gradients and quadrupole couplings", "method": {"name": "r²SCAN", "program": "dft", "known_error": "In our tests on 74 crystals, none a known magnet or with a U, 83 quadrupole couplings lay typically 10% from the measured ones, but small ones can be far off, and in four salts with nearly degenerate d orbitals Fe's Mössbauer splittings were mostly 1.6 to 3 times too large."}, "notes": ["The gradients are for atoms at rest. Vzz is the tensor's principal value of largest size. A coupling is the size of eQVzz/h, for the isotope's tabulated quadrupole moment Q (Stone, IAEA, INDC(NDS)-0833, 2021). A site's number counts its element's sites in the structure's order.", "Spin–orbit coupling is left out, which can move the gradients at and beside In. In our tests it moved some heavy elements' by next to nothing, and Bi's in Bi₂Se₃ by over half.", "The gradients are those of the magnetic state, whose order, uneven filling of the orbitals or slight distortion can give a site a gradient or an asymmetry that the structure's symmetry forbids. Where it makes a site's atoms differ, the largest is given. An NQR line leaves out the hyperfine field of that order, which would split it.", "The remaining notes are on the crystal's structure and ground state.", "r²SCAN puts the magnetic metals Cr, Fe and Co too low in energy beside many of their compounds, so one that has been made can seem unstable, most of all where that element is among its competing phases."], "caution": "Some of these results are doubtful; see the notes after them.", "values": {"sites": {"Ba": {"Vzz_1e21_V_per_m2": -5.16, "asymmetry": 0.48, "isotope": "137Ba", "quadrupole_coupling_size_MHz": 29.4, "highest_NQR_line_MHz": 15.3}, "Co": {"Vzz_1e21_V_per_m2": 1.6, "asymmetry": 0.74, "isotope": "59Co", "quadrupole_coupling_size_MHz": 16.3, "highest_NQR_line_MHz": 3.29}, "In1": {"Vzz_1e21_V_per_m2": -22.7, "asymmetry": 0.23, "Vzz_axis": "towards a neighbouring Co", "isotope": "115In", "quadrupole_coupling_size_MHz": 424, "highest_NQR_line_MHz": 70.3}, "In2": {"Vzz_1e21_V_per_m2": 6.84, "asymmetry": 0.03, "Vzz_axis": "along a", "isotope": "115In", "quadrupole_coupling_size_MHz": 128, "highest_NQR_line_MHz": 21.3}, "In3": {"Vzz_1e21_V_per_m2": 9.31, "asymmetry": 0.49, "Vzz_axis": "at 82° to its shortest bond (to Co)", "isotope": "115In", "quadrupole_coupling_size_MHz": 174, "highest_NQR_line_MHz": 28.4}}}, "structure": {"cell": {"a": 8.6, "b": 4.341, "c": 8.121}, "sites": [["Ba", "2e", 0.25, 0, 0.4014], ["Co", "2e", 0.25, 0, 0.8327], ["In", "2a", 0, 0, 0], ["In", "2f", 0.25, 0.5, 0.0582], ["In", "4j", 0.0729, 0.5, 0.7165]], "relaxed_in": "r²SCAN", "starting_structure": "a calculated one from the Open Quantum Materials Database"}, "ground_state": {"method": "r²SCAN", "program": "dft", "energy_above_hull_meV_per_atom": 163, "magnetic_order": "antiferromagnetic"}, "notes_on_the_results": {"notes": ["By Löwdin's projections, In1's p orbital along the axis of Vzz holds 0.84 electrons, and the two across it 0.61 each on average; In2's p orbital along the axis of Vzz holds 0.63 electrons, and the two across it 0.72 each on average; In3's p orbital along the axis of Vzz holds 0.61 electrons, and the two across it 0.72 each on average. These counts move charge from anions to cations, so they compare only between sites with like neighbours, and to about 0.03 electron. In our tests such counts followed large changes of a gradient, but not always those of about 10%.", "At Ba and Co, a coarser mesh of k-points may change the gradient by up to a quarter, or by 0.04 × 10²¹ V/m² where it is small.", "The remaining notes are on the crystal's structure and ground state.", "Only some starts reach its moments, and DFT often gives such a metal moments that the real one lacks, so this one's may not be real."]}, "run_times": {"this_property": ["r²SCAN single point with electric field gradients, 2 runs (24 atoms, spin-polarised): 2.4 min (150 k-points) and 6.1 min (336 k-points) on 16 vCPUs (Intel Xeon).", "r²SCAN single point (24 atoms, 150 k-points, spin-polarised): 85 s on 16 vCPUs (AMD EPYC).", "Together these used 2.6 vCPU-hours."]}}